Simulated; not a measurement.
{"formula": "Zr4PdGa", "space_group": "P4/mcc", "property": "relaxed structure and formation energy", "method": {"name": "r²SCAN", "program": "dft", "known_error": "On alloys and other crystals with few anions or none in our tests, it missed measured formation enthalpies by 0.05 eV per atom and volumes by 1.5% on average. Its competing phases and elements may have used any of our builds. Put on one zero, their energies agreed within 0.13 meV per atom in nine of ten, but about one magnetic run in fifty ended in another state."}, "notes": ["A learned potential took the relaxation's first steps, and DFT finished it. No distortion of lower symmetry was looked for, except any that an order of spins or orbitals brings, so the crystal may be unstable against one.", "The hull is built from a list of measured and predicted phases of these elements, in the same method. Most of those were relaxed by a learned potential and then loosely by DFT, which in a few left the potential's cell as it was.", "In our tests the cohesive energies of 22 transition metals missed by 0.4 eV per atom on average, and a compound carries its elements' errors in proportion.", "The states at the Fermi level are averaged over about 0.1 eV.", "The formation energy is relative to ω-Zr (lower in r²SCAN than its usual form), fcc Pd (ferromagnetic in r²SCAN, unlike the real metal; the moments lower that metal by about 10 meV per Pd atom) and α-Ga."], "caution": "Some of these results are doubtful; see the notes after them.", "values": {"formation_energy_eV_per_atom": -0.493, "energy_above_hull_meV_per_atom": 17, "cohesive_energy_eV_per_atom": 5.44, "band_gap_eV": 0.0, "states_at_fermi_level_per_eV_per_atom": 0.73, "unenhanced_sommerfeld_coefficient_mJ_per_K2_per_mol_of_atoms": 1.73, "density_g_per_cm3": 7.37, "volume_Å3_per_atom": 20.31, "magnetic_order": "antiferromagnetic", "kind_of_order_is_decided_in_this_method": false, "net_moment_μB_per_formula_unit": 0.0, "dimensions_of_bonding": 3, "is_polar": false, "nearest_neighbours_Å": {"Ga–Ga": 2.7, "Pd–Pd": 2.7, "Zr–Ga": 2.87}, "neighbours": {"Zr": "2 Ga at 2.87 Å, 2 Pd at 2.87 Å and 11 Zr at 2.98 to 3.59 Å", "Pd": "2 Pd at 2.70 Å and 8 Zr at 2.87 Å", "Ga": "2 Ga at 2.70 Å and 8 Zr at 2.87 Å"}, "lowest_mixture_of_other_formulas": [{"formula": "Zr2Ga", "space_group": "I4/mcm", "share_of_atoms": 0.5, "formation_energy_eV_per_atom": -0.53, "structure_is_from": "the Materials Project"}, {"formula": "Zr2Pd", "space_group": "I4/mmm", "share_of_atoms": 0.5, "formation_energy_eV_per_atom": -0.49, "structure_is_from": "the Materials Project"}], "energy_above_that_mixture_meV_per_atom": 17}, "structure": {"cell": {"a": 6.721, "c": 5.396}, "sites": [["Zr", "8m", 0.1572, 0.3434, 0], ["Pd", "2a", 0, 0, 0.25], ["Ga", "2c", 0.5, 0.5, 0.25]], "relaxed_in": "r²SCAN", "before_relaxation": {"source": "a guess, made by putting other elements into a known structure and scaling its cell", "space_group": "P4/mcc", "cell": {"a": 6.764, "c": 5.379}, "sites": [["Zr", "8m", 0.1514, 0.3339, 0], ["Pd", "2a", 0, 0, 0.25], ["Ga", "2c", 0.5, 0.5, 0.25]]}}, "notes_on_the_results": {"notes": ["Another structure of this formula, one from Alexandria in space group I422, lies 7 meV per atom above the crystal.", "The magnetic order is undecided, since the lowest states are too close to rank with confidence. DFT often gives a metal weak moments that the real one lacks, so this one's may not be real."]}, "run_times": {"relaxation_and_ground_state": ["The learned potential PET-MAD, first guess at the structure, which DFT may not use (12 atoms): 22 s on 4 vCPUs (AMD EPYC).", "r²SCAN single point, 7 runs (12 atoms): from 19 s (128 k-points, light settings) to 2.3 min (128 k-points, spin-polarised, light settings) on 4 vCPUs (Intel Xeon), summing to 6.5 min.", "r²SCAN single point, 4 runs (spin-polarised): from 15 s (24 atoms, 180 k-points) to 27 s (12 atoms, 128 k-points, light settings) on 16 vCPUs, summing to 86 s.", "r²SCAN relaxation (12 atoms, 160 k-points, spin-polarised, 5 steps): 33 s on 16 vCPUs (Intel Xeon).", "r²SCAN single point with band energies (24 atoms, 180 k-points, bands at 72 k-points, spin-polarised): 89 s on 16 vCPUs (Intel Xeon).", "Together these used 83 vCPU-minutes."]}}